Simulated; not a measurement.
{"formula": "RbNaOsF6", "space_group": "P312", "property": "magnetic ground state among collinear orders", "method": {"name": "r²SCAN", "program": "dft", "known_error": "On insulators without a U in our tests, it told rightly whether a magnet has a net moment or is an antiferromagnet in 124 of 135, missed measured ordered moments by 0.4 μB on average, and gave an order to 9 of 22 that really have none. Its competing phases and elements may have used any of our builds. Put on one zero, their energies agreed within 0.13 meV per atom in nine of ten, but about one magnetic run in fifty ended in another state."}, "notes": ["The moments are spins alone, and a site's is that within a sphere whose radius is about 0.4 of its atom's shortest bond. That holds only a third to three quarters of a 4d or 5d ion's spin.", "The values with spin–orbit coupling rest on a further run, with no atom moved and the spins started along c. All the others leave it out.", "The magnetic orders were compared without spin–orbit coupling, which is strong on Os, and can change which is lowest."], "caution": "Some of these results are doubtful; see the notes after them.", "values": {"magnetic_order": "ferromagnetic", "kind_of_order_is_decided_in_this_method": false, "net_moment_μB_per_formula_unit": 2.0, "magnetisation_T": 0.14, "site_moments_μB": {"Os": 1.01, "F": [0.09, 0.04]}, "with_spin_orbit": {"sizes_of_spin_moments_μB": {"Os": 0.94}, "net_spin_moment_μB_per_formula_unit": 1.88}, "without_it_on_the_same_k_points": {"sizes_of_spin_moments_μB": {"Os": 1.01}, "net_spin_moment_μB_per_formula_unit": 2.0}}, "structure": {"cell": {"a": 5.748, "c": 5.827}, "sites": [["Rb", "1a", 0, 0, 0], ["Na", "1d", "1/3", "2/3", 0.5], ["Os", "1f", "2/3", "1/3", 0.5], ["F", "6l", 0.3893, 0.0439, 0.6849]], "relaxed_in": "r²SCAN", "starting_structure": "a calculated one from the Alexandria database"}, "ground_state": {"method": "r²SCAN", "program": "dft", "energy_above_hull_meV_per_atom": 50}, "notes_on_the_results": {"notes": ["The lowest orders that were compared lie within 1 meV per magnetic atom of each other, so in this method the crystal would order only below about 10 K, if at all, unless other pairs of spins couple more strongly.", "The magnetic order is undecided, since the lowest states are too close to rank with confidence. One of them has opposed spins and no net moment, and the values are for another.", "This is the lowest state found from 13 collinear starts. With the two compared states relaxed and with the full k-points, the best other state, in which the share of Os–Os pairs that are opposed is all at 5.67 Å, half at 5.79 Å and none at 5.83 Å, lies within 0.1 meV per Os of it.", "Parallel spins gain 186 meV per Os on leaving the crystal's symmetry, under which the electrons share a degenerate level's orbitals equally. That comes from filling some of those orbitals rather than others, together with the distortion, and mostly from the filling if the atoms hardly move.", "A distortion to a lower symmetry strains the crystal by up to 1.4% and shifts atoms by up to 0.06 Å, which is averaged out in the structure that is given. Before that averaging, Os has 6 F (2 at 1.92 and 4 at 1.97 Å).", "Without a U, the gap in r²SCAN of a compound with moments on an open d shell can be several times too narrow.", "By the formula's charges, its Os has four 5d electrons, and in an octahedron spin–orbit coupling usually leaves such an ion with no moment (J = 0). So the real crystal may well have no moments on Os, and no order of them. In our tests K₂OsBr₆ and Ba₂YIrO₆ kept their moments even with the coupling, though both are really non-magnetic (Warzanowski et al., doi:10.1103/PhysRevB.108.125120, 2023; and Hammerath et al., arXiv:1707.06027, 2017)."]}}